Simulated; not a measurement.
{"formula": "ZrGe2O6", "space_group": "P-31m", "property": "lattice thermal conductivity", "of": {"temperature_K": 300}, "method": {"name": "the phonons' Boltzmann equation with three-phonon, four-phonon and isotope scattering, and wave-like tunnelling between branches, on forces from r²SCAN", "program": "The DFT code, phono3py 4.13 and FourPhonon 1.3, with our own scripts for the force constants", "known_error": "In our test of r²SCAN near 300 K on 44 crystals that are bonded in three dimensions, it lay typically 13% above single crystals' measured values and 50% above polycrystals', and one in ten was off by a factor of 2."}, "notes": ["The conductivity is a mean over directions, for the perfect lattice as it is at 0 K, whether or not that survives to this temperature.", "The force constants were fitted to the forces in 100 randomly displaced supercells, with Born charges found by perturbation theory with r²SCAN.", "The strongest bonds set the cubic forces' share, which says little of a loosely held atom.", "The carriers' medians are weighted by the heat that each mode carries, and that of the free path needn't be the product of the other two. These medians follow whichever modes still carry the heat, so more scattering can raise them.", "Branches are counted from the lowest at each wavevector.", "The phonons' mesh has 1,331 wavevectors, and a listed mode's share of the heat is that of all its equivalent wavevectors together. The modes nearest Γ also stand for the longer waves that the mesh misses, so their shares, and those of the lowest frequencies, depend on the mesh.", "Tunnelling between branches is in the conductivity, and is left out of the shares of the heat and of the medians.", "The crystal is taken as perfectly ordered, and any mixing of its elements on one kind of site, as in a solid solution, would usually lower the conductivity, and greatly if their masses differ widely.", "Wavevectors q are in the reciprocal axes of the conventional cell.", "The remaining notes are on the crystal's structure and ground state.", "The gap in r²SCAN is typically 20 to 30% too narrow, by our tests."], "structure": {"cell": {"a": 4.871, "c": 4.579}, "sites": [["Zr", "1a", 0, 0, 0], ["Ge", "2d", "1/3", "2/3", 0.5], ["O", "6k", 0.3528, 0, 0.2736]], "relaxed_in": "r²SCAN", "starting_structure": "a calculated one, made by putting other elements into a structure from the Materials Project or the Crystallography Open Database and relaxing it with the learned potential PET-OMat"}, "values": {"conductivity_W_per_m_K": 17, "conductivity_by_axis_W_per_m_K": {"a": 18, "b": 18, "c": 16}, "isotopically_pure_conductivity_W_per_m_K": 18, "conductivity_in_100_nm_grains_W_per_m_K": 10, "conductivity_by_axis_within_one_100_nm_grain_W_per_m_K": {"a": 11, "b": 11, "c": 9.6}, "frequency_below_which_heat_is_carried_in_100_nm_grains_cm-1": {"50%": 128, "90%": 350}, "percent_of_heat_by_the_lowest_three_branches_in_100_nm_grains": 65, "lattice_thermal_diffusivity_mm2_per_s": 6.1, "isochoric_heat_capacity_MJ_per_m3_K": 2.83, "heat_carriers": {"median_free_path_nm": 54, "median_speed_km_per_s": 4.2, "median_lifetime_ps": 11, "percent_of_heat_capacity_that_carries_half_the_heat": 1.1}, "frequency_below_which_heat_is_carried_cm-1": {"50%": 100, "90%": 275}, "percent_of_heat_by_frequency_cm-1": {"0 to 50": 19, "50 to 100": 31, "100 to 150": 24, "150 to 200": 9, "200 to 250": 5, "250 to 300": 5, "300 to 350": 1, "350 to 400": 2, "over 400": 4}, "percent_of_heat_by_branch": {"1": 28, "2": 23, "3": 27, "4": 3, "5": 3, "6": 2, "7 to 27": 14}, "modes_that_carry_the_most_heat": [{"branch": 3, "at": "q = (1/11, 0, 0)", "equivalent_wavevectors": 6, "frequency_cm-1": 61, "speed_km_per_s": 8.3, "lifetime_ps": 44, "percent_of_heat": 6.5}, {"branch": 1, "at": "q = (1/11, 0, 1/11)", "equivalent_wavevectors": 12, "frequency_cm-1": 41, "speed_km_per_s": 4.2, "lifetime_ps": 91, "percent_of_heat": 5.8}, {"branch": 3, "at": "q = (1/11, 0, 1/11)", "equivalent_wavevectors": 12, "frequency_cm-1": 81, "speed_km_per_s": 8.2, "lifetime_ps": 16, "percent_of_heat": 3.9}, {"branch": 3, "at": "q = (0, 0, 1/11)", "equivalent_wavevectors": 2, "frequency_cm-1": 49, "speed_km_per_s": 7.3, "lifetime_ps": 98, "percent_of_heat": 3.7}, {"branch": 2, "at": "q = (1/11, 0, 1/11)", "equivalent_wavevectors": 12, "frequency_cm-1": 46, "speed_km_per_s": 5.2, "lifetime_ps": 32, "percent_of_heat": 3.1}, {"branch": 1, "at": "q = (1/11, 0, 0)", "equivalent_wavevectors": 6, "frequency_cm-1": 29, "speed_km_per_s": 4.0, "lifetime_ps": 79, "percent_of_heat": 2.7}, {"branch": 2, "at": "q = (1/11, 0, 0)", "equivalent_wavevectors": 6, "frequency_cm-1": 39, "speed_km_per_s": 5.3, "lifetime_ps": 36, "percent_of_heat": 2.1}, {"branch": 3, "at": "q = (1/11, 1/11, 0)", "equivalent_wavevectors": 6, "frequency_cm-1": 104, "speed_km_per_s": 8.2, "lifetime_ps": 16, "percent_of_heat": 1.7}], "heat_capacity_weighted_anharmonic_linewidth_percent_of_frequency": 1.2, "cubic_forces_at_classical_thermal_displacements_percent_of_harmonic": 12, "four_phonon_percent_of_heat_carrying_phonons_scattering": 2, "tunnelling_percent_of_conductivity": 3}, "ground_state": {"method": "r²SCAN", "program": "dft", "energy_above_hull_meV_per_atom": 35, "magnetic_order": "none"}, "notes_on_the_results": {"notes": ["The conductivity would be 2% higher without four-phonon scattering, and 1% higher in the relaxation-time approximation.", "Our own correction for the longest sound waves, which phono3py's mesh samples poorly, gives 12% of the conductivity.", "The grains' walls are taken to scatter every phonon. The conductivity in grains includes 0.43 W/(m K) of tunnelling, which was calculated again with the walls' scattering added to the modes' widths. The values by axis within one grain include tunnelling.", "By the fitted force constants, the lowest optical mode at Γ is 182 cm⁻¹, moving the atoms mostly along c, with 96% of its kinetic energy on Ge; and the lowest mode of the waves that double the cell, at L, is 81 cm⁻¹, with 52% of its kinetic energy on Zr and 38% on Ge. A mode can be low because its atoms are heavy, so these shares needn't show which atom is held most loosely.", "A separate calculation of its harmonic spectrum, by frozen waves, found no imaginary mode at its own wavevectors."]}, "run_times": {"this_property": ["Drawing of randomly displaced supercells: 2 s on 4 vCPUs (AMD EPYC).", "r²SCAN single point, 104 runs: from 8 s (27 atoms, 12 k-points) to 28 s (45 atoms, 12 k-points) on 4 vCPUs (AMD EPYC), summing to 29 min.", "r²SCAN DFPT permittivity and Born charges with their ground state (9 atoms, 5×5×5 k-mesh, further k-points of its own for the field's response): 18 s on 4 vCPUs (AMD EPYC).", "phono3py and FourPhonon, phonon Boltzmann transport with three-phonon scattering and randomly sampled four-phonon processes, after a fit of force constants to given forces (9 atoms, 1,331 three-phonon q-points): 3.4 min on 16 vCPUs (Intel Xeon).", "Together these used 2.9 vCPU-hours."]}}